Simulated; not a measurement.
{"material": "amorphous Ba₀.₇Ti₀.₃O₁.₃ on 4H-SiC", "family": "amorphous insulators on GaN and silicon carbide", "design": {"channel": "4H-SiC", "host": "Ba", "guest": "Ti", "share": 0.3, "nitrogen": 0}, "what": "one periodic stack of amorphous Ba₀.₇Ti₀.₃O₁.₃ and 4H-SiC(0001), with two interfaces", "formula": "Ba28Ti12C120H24O64Si120", "method": "Quenched from the melt with the learned potential PET-MAD, and partly relaxed in r²SCAN with the channel's inner planes held. The barriers use this stack's line-up, HSE06 edges for the channel, and dielectric-dependent PBE0 edges for the vibrating glass. The channel is two mirrored halves, whose backs are capped with hydrogen and face each other across a gap.", "check_against_measurements": {"summary": "Barriers for holes were compared with 18 photoemission values from three groups, mostly of simple oxides on GaN. A change of insulator within one group's values was 0.63 eV off, against 1.03 eV for predicting no change, but among the metal oxides alone it was hardly better than predicting no change. Barriers for electrons failed the same check (1.6 eV off, no better than no change), and oxynitrides, the interface's own dipole and the other properties are unchecked.", "properties": {"barrier for holes": {"bar": "missed, with an error in a change of 0.63 eV, where 0.5 was allowed and predicting no change gives 1.03", "least_change_taken_as_resolved": "0.65 eV"}}, "failed": {"barrier for electrons": "an error in a change of 1.63 eV, against a bar of 0.50 and 1.60 for predicting no change"}}, "known_limit": "Against 12 measured cases on GaN and SiC, ten of this method's conduction edges were within about 0.8 eV, as often high as low. MgO's was about 3 eV too low, and that of an oxide of Al and Ti 1.5 eV too high. So a change in the barrier for electrons between insulators was no better than predicting none.", "caveats": ["By our own rule, a cell is partly crystallised if its cations' strongest Bragg peak is over half a perfect crystal's. Glassy ones have 0.15 to 0.4 of it, and some lie between.", "The hybrid's gaps of these glasses can miss those of real films by about 2 eV either way. Silica's is 9.9 eV against a measured 8.9 (Afanas'ev and Stesmans, 2000), and MgO's barriers on GaN are 2.3 eV for holes and 0.1 for electrons, against a measured 1.2 and 2.8 (Supardan and colleagues, 2019)."], "quench_ps": 13.8, "partly_crystallised": false, "strongest_bragg_peak_of_the_cations": 0.231, "barriers_ev": {"electrons": 0.219, "holes": 1.819}, "r2scan_gap_at_one_k_point_ev": 1.613, "largest_force_left_ev_angstrom": 0.052, "structure_from_learned_potential": {"lattice_angstrom": [[9.228, 5.328, 0.0], [-9.228, 5.328, 0.0], [0.0, 0.0, 50.796]], "sites_fractional": [["Si", 0.9928, 0.4971, 0.5387], ["Si", 0.1643, 0.8315, 0.5317], ["Si", 0.009, 0.9986, 0.5406], ["Si", 0.1612, 0.3301, 0.541], ["Si", 0.3356, 0.6694, 0.542], ["Si", 0.3345, 0.1739, 0.5399], ["Si", 0.4974, 0.4994, 0.5401], ["Si", 0.675, 0.8386, 0.5416], ["Si", 0.5033, 0.0025, 0.5407], ["Si", 0.6644, 0.3333, 0.5369], ["Si", 0.83, 0.6619, 0.5399], ["Si", 0.8292, 0.168, 0.5394], ["C", 0.1665, 0.6647, 0.5276], ["C", 0.3328, 0.0015, 0.5283], ["C", 0.168, 0.1679, 0.5272], ["C", 0.3305, 0.5003, 0.5285], ["C", 0.5027, 0.8351, 0.5287], ["C", 0.4989, 0.335, 0.5262], ["C", 0.6659, 0.6671, 0.528], ["C", 0.8403, 0.0038, 0.5282], ["C", 0.6636, 0.1661, 0.5261], ["C", 0.8304, 0.4992, 0.5258], ["C", 0.9963, 0.829, 0.5263], ["C", 0.9976, 0.3335, 0.5271], ["Si", 0.1669, 0.6653, 0.4894], ["Si", 0.3342, 0.0012, 0.4896], ["Si", 0.1668, 0.1676, 0.4903], ["Si", 0.3331, 0.5002, 0.4908], ["Si", 0.5012, 0.8335, 0.4909], ["Si", 0.4994, 0.3341, 0.4896], ["Si", 0.666, 0.6666, 0.4906], ["Si", 0.8348, 0.001, 0.4907], ["Si", 0.6664, 0.1661, 0.4895], ["Si", 0.8324, 0.4996, 0.4893], ["Si", 0.9981, 0.8325, 0.4891], ["Si", 0.9994, 0.3327, 0.4901], ["C", 0.1667, 0.5, 0.4776], ["C", 0.3333, 0.8333, 0.4776], ["C", 0.1667, 1.0, 0.4776], ["C", 0.3333, 0.3333, 0.4776], ["C", 0.5, 0.6667, 0.4776], ["C", 0.5, 0.1667, 0.4776], ["C", 0.6667, 0.5, 0.4776], ["C", 0.8333, 0.8333, 0.4776], ["C", 0.6667, 1.0, 0.4776], ["C", 0.8333, 0.3333, 0.4776], ["C", 0.0, 0.6667, 0.4776], ["C", 0.0, 0.1667, 0.4776], ["Si", 0.1667, 0.5, 0.4404], ["Si", 0.3333, 0.8333, 0.4404], ["Si", 0.1667, 1.0, 0.4404], ["Si", 0.3333, 0.3333, 0.4404], ["Si", 0.5, 0.6667, 0.4404], ["Si", 0.5, 0.1667, 0.4404], ["Si", 0.6667, 0.5, 0.4404], ["Si", 0.8333, 0.8333, 0.4404], ["Si", 0.6667, 1.0, 0.4404], ["Si", 0.8333, 0.3333, 0.4404], ["Si", 0.0, 0.6667, 0.4404], ["Si", 0.0, 0.1667, 0.4404], ["C", 0.1667, 0.6667, 0.4279], ["C", 0.3333, 0.0, 0.4279], ["C", 0.1667, 0.1667, 0.4279], ["C", 0.3333, 0.5, 0.4279], ["C", 0.5, 0.8333, 0.4279], ["C", 0.5, 0.3333, 0.4279], ["C", 0.6667, 0.6667, 0.4279], ["C", 0.8333, 0.0, 0.4279], ["C", 0.6667, 0.1667, 0.4279], ["C", 0.8333, 0.5, 0.4279], ["C", 0.0, 0.8333, 0.4279], ["C", 0.0, 0.3333, 0.4279], ["Si", 0.1667, 0.6667, 0.3908], ["Si", 0.3333, 0.0, 0.3908], ["Si", 0.1667, 0.1667, 0.3908], ["Si", 0.3333, 0.5, 0.3908], ["Si", 0.5, 0.8333, 0.3908], ["Si", 0.5, 0.3333, 0.3908], ["Si", 0.6667, 0.6667, 0.3908], ["Si", 0.8333, 0.0, 0.3908], ["Si", 0.6667, 0.1667, 0.3908], ["Si", 0.8333, 0.5, 0.3908], ["Si", 0.0, 0.8333, 0.3908], ["Si", 0.0, 0.3333, 0.3908], ["C", 1.0, 0.5, 0.3785], ["C", 0.1667, 0.8333, 0.3785], ["C", 0.0, 0.0, 0.3785], ["C", 0.1667, 0.3333, 0.3785], ["C", 0.3333, 0.6667, 0.3785], ["C", 0.3333, 0.1667, 0.3785], ["C", 0.5, 0.5, 0.3785], ["C", 0.6667, 0.8333, 0.3785], ["C", 0.5, 1.0, 0.3785], ["C", 0.6667, 0.3333, 0.3785], ["C", 0.8333, 0.6667, 0.3785], ["C", 0.8333, 0.1667, 0.3785], ["Si", 1.0, 0.5, 0.3412], ["Si", 0.1667, 0.8333, 0.3412], ["Si", 0.0, 0.0, 0.3412], ["Si", 0.1667, 0.3333, 0.3412], ["Si", 0.3333, 0.6667, 0.3412], ["Si", 0.3333, 0.1667, 0.3412], ["Si", 0.5, 0.5, 0.3412], ["Si", 0.6667, 0.8333, 0.3412], ["Si", 0.5, 1.0, 0.3412], ["Si", 0.6667, 0.3333, 0.3412], ["Si", 0.8333, 0.6667, 0.3412], ["Si", 0.8333, 0.1667, 0.3412], ["C", 0.1667, 0.6667, 0.3288], ["C", 0.3333, 0.0, 0.3288], ["C", 0.1667, 0.1667, 0.3288], ["C", 0.3333, 0.5, 0.3288], ["C", 0.5, 0.8333, 0.3288], ["C", 0.5, 0.3333, 0.3288], ["C", 0.6667, 0.6667, 0.3288], ["C", 0.8333, 0.0, 0.3288], ["C", 0.6667, 0.1667, 0.3288], ["C", 0.8333, 0.5, 0.3288], ["C", 0.0, 0.8333, 0.3288], ["C", 0.0, 0.3333, 0.3288], ["H", 0.1667, 0.6667, 0.3077], ["H", 0.3333, 0.0, 0.3077], ["H", 0.1667, 0.1667, 0.3077], ["H", 0.3333, 0.5, 0.3077], ["H", 0.5, 0.8333, 0.3077], ["H", 0.5, 0.3333, 0.3077], ["H", 0.6667, 0.6667, 0.3077], ["H", 0.8333, 0.0, 0.3077], ["H", 0.6667, 0.1667, 0.3077], ["H", 0.8333, 0.5, 0.3077], ["H", 0.0, 0.8333, 0.3077], ["H", 0.0, 0.3333, 0.3077], ["Si", 0.0116, 0.5036, 0.9996], ["Si", 0.1724, 0.8334, 0.9998], ["Si", 0.9935, 0.0049, 0.9977], ["Si", 0.1663, 0.3333, 0.0083], ["Si", 0.3357, 0.6737, 0.0014], ["Si", 0.3292, 0.1635, 0.999], ["Si", 0.4962, 0.4952, 0.9973], ["Si", 0.6659, 0.8317, 0.9991], ["Si", 0.5058, 0.0033, 0.0003], ["Si", 0.664, 0.3333, 0.9986], ["Si", 0.8357, 0.6669, 0.9964], ["Si", 0.834, 0.1731, 0.9995], ["C", 0.1688, 0.669, 0.0137], ["C", 0.3363, 0.0015, 0.0122], ["C", 0.1642, 0.165, 0.0125], ["C", 0.3342, 0.5023, 0.012], ["C", 0.5032, 0.836, 0.0131], ["C", 0.4966, 0.332, 0.0116], ["C", 0.6659, 0.6628, 0.0105], ["C", 0.8303, 0.0023, 0.012], ["C", 0.668, 0.1704, 0.0124], ["C", 0.8375, 0.5007, 0.0103], ["C", 0.0018, 0.8372, 0.0098], ["C", 0.0007, 0.3344, 0.0135], ["Si", 0.1666, 0.6676, 0.05], ["Si", 0.3343, 0.0004, 0.0493], ["Si", 0.1659, 0.165, 0.0502], ["Si", 0.3348, 0.5013, 0.0502], ["Si", 0.501, 0.8345, 0.0498], ["Si", 0.5001, 0.3334, 0.0489], ["Si", 0.667, 0.6655, 0.0484], ["Si", 0.8323, 0.9998, 0.0491], ["Si", 0.6664, 0.167, 0.0494], ["Si", 0.834, 0.5007, 0.0484], ["Si", 0.9995, 0.8335, 0.0483], ["Si", 0.9989, 0.3333, 0.0507], ["C", 0.1667, 0.5, 0.0619], ["C", 0.3333, 0.8333, 0.0619], ["C", 0.1667, 1.0, 0.0619], ["C", 0.3333, 0.3333, 0.0619], ["C", 0.5, 0.6667, 0.0619], ["C", 0.5, 0.1667, 0.0619], ["C", 0.6667, 0.5, 0.0619], ["C", 0.8333, 0.8333, 0.0619], ["C", 0.6667, 1.0, 0.0619], ["C", 0.8333, 0.3333, 0.0619], ["C", 0.0, 0.6667, 0.0619], ["C", 0.0, 0.1667, 0.0619], ["Si", 0.1667, 0.5, 0.0991], ["Si", 0.3333, 0.8333, 0.0991], ["Si", 0.1667, 1.0, 0.0991], ["Si", 0.3333, 0.3333, 0.0991], ["Si", 0.5, 0.6667, 0.0991], ["Si", 0.5, 0.1667, 0.0991], ["Si", 0.6667, 0.5, 0.0991], ["Si", 0.8333, 0.8333, 0.0991], ["Si", 0.6667, 1.0, 0.0991], ["Si", 0.8333, 0.3333, 0.0991], ["Si", 0.0, 0.6667, 0.0991], ["Si", 0.0, 0.1667, 0.0991], ["C", 0.1667, 0.6667, 0.1116], ["C", 0.3333, 0.0, 0.1116], ["C", 0.1667, 0.1667, 0.1116], ["C", 0.3333, 0.5, 0.1116], ["C", 0.5, 0.8333, 0.1116], ["C", 0.5, 0.3333, 0.1116], ["C", 0.6667, 0.6667, 0.1116], ["C", 0.8333, 0.0, 0.1116], ["C", 0.6667, 0.1667, 0.1116], ["C", 0.8333, 0.5, 0.1116], ["C", 0.0, 0.8333, 0.1116], ["C", 0.0, 0.3333, 0.1116], ["Si", 0.1667, 0.6667, 0.1487], ["Si", 0.3333, 0.0, 0.1487], ["Si", 0.1667, 0.1667, 0.1487], ["Si", 0.3333, 0.5, 0.1487], ["Si", 0.5, 0.8333, 0.1487], ["Si", 0.5, 0.3333, 0.1487], ["Si", 0.6667, 0.6667, 0.1487], ["Si", 0.8333, 0.0, 0.1487], ["Si", 0.6667, 0.1667, 0.1487], ["Si", 0.8333, 0.5, 0.1487], ["Si", 0.0, 0.8333, 0.1487], ["Si", 0.0, 0.3333, 0.1487], ["C", 1.0, 0.5, 0.161], ["C", 0.1667, 0.8333, 0.161], ["C", 0.0, 0.0, 0.161], ["C", 0.1667, 0.3333, 0.161], ["C", 0.3333, 0.6667, 0.161], ["C", 0.3333, 0.1667, 0.161], ["C", 0.5, 0.5, 0.161], ["C", 0.6667, 0.8333, 0.161], ["C", 0.5, 1.0, 0.161], ["C", 0.6667, 0.3333, 0.161], ["C", 0.8333, 0.6667, 0.161], ["C", 0.8333, 0.1667, 0.161], ["Si", 1.0, 0.5, 0.1983], ["Si", 0.1667, 0.8333, 0.1983], ["Si", 0.0, 0.0, 0.1983], ["Si", 0.1667, 0.3333, 0.1983], ["Si", 0.3333, 0.6667, 0.1983], ["Si", 0.3333, 0.1667, 0.1983], ["Si", 0.5, 0.5, 0.1983], ["Si", 0.6667, 0.8333, 0.1983], ["Si", 0.5, 1.0, 0.1983], ["Si", 0.6667, 0.3333, 0.1983], ["Si", 0.8333, 0.6667, 0.1983], ["Si", 0.8333, 0.1667, 0.1983], ["C", 0.1667, 0.6667, 0.2107], ["C", 0.3333, 0.0, 0.2107], ["C", 0.1667, 0.1667, 0.2107], ["C", 0.3333, 0.5, 0.2107], ["C", 0.5, 0.8333, 0.2107], ["C", 0.5, 0.3333, 0.2107], ["C", 0.6667, 0.6667, 0.2107], ["C", 0.8333, 0.0, 0.2107], ["C", 0.6667, 0.1667, 0.2107], ["C", 0.8333, 0.5, 0.2107], ["C", 0.0, 0.8333, 0.2107], ["C", 0.0, 0.3333, 0.2107], ["H", 0.1667, 0.6667, 0.2318], ["H", 0.3333, 0.0, 0.2318], ["H", 0.1667, 0.1667, 0.2318], ["H", 0.3333, 0.5, 0.2318], ["H", 0.5, 0.8333, 0.2318], ["H", 0.5, 0.3333, 0.2318], ["H", 0.6667, 0.6667, 0.2318], ["H", 0.8333, 0.0, 0.2318], ["H", 0.6667, 0.1667, 0.2318], ["H", 0.8333, 0.5, 0.2318], ["H", 0.0, 0.8333, 0.2318], ["H", 0.0, 0.3333, 0.2318], ["Ti", 0.5245, 0.34, 0.5918], ["O", 0.1403, 0.3143, 0.5725], ["Ba", 0.7026, 0.3766, 0.661], ["O", 0.756, 0.4956, 0.8787], ["O", 0.2197, 0.5183, 0.8722], ["Ba", 0.5246, 0.2534, 0.7374], ["Ba", 0.5659, 0.2914, 0.8455], ["O", 0.4256, 0.4634, 0.8987], ["O", 0.6624, 0.3378, 0.5699], ["O", 0.132, 0.2796, 0.7006], ["Ba", 0.2318, 0.8312, 0.74], ["Ba", 0.734, 0.6926, 0.8305], ["O", 0.4811, 0.0018, 0.8449], ["O", 0.0474, 0.4997, 0.9687], ["Ba", 0.866, 0.4634, 0.9381], ["Ba", 0.5402, 0.696, 0.6072], ["O", 0.8476, 0.108, 0.7491], ["O", 0.7308, 0.7066, 0.7768], ["O", 0.9293, 0.3483, 0.6739], ["O", 0.9861, 0.6318, 0.6173], ["O", 0.7859, 0.4784, 0.7479], ["Ba", 0.8696, 0.1293, 0.7985], ["Ba", 0.2915, 0.7982, 0.8839], ["Ba", 0.8892, 0.7901, 0.6428], ["O", 0.9713, 0.1043, 0.6537], ["O", 0.507, 0.0209, 0.5724], ["Ba", 0.9567, 0.3818, 0.7269], ["O", 0.1961, 0.8253, 0.968], ["Ti", 0.3074, 0.3424, 0.8099], ["O", 0.201, 0.6297, 0.7123], ["Ti", 0.9156, 0.6741, 0.8825], ["O", 0.5069, 0.1932, 0.6138], ["Ba", 0.0853, 0.5187, 0.8285], ["Ba", 0.248, 0.4802, 0.9394], ["O", 0.5086, 0.7366, 0.8623], ["O", 0.6202, 0.8367, 0.7193], ["O", 0.6501, 0.3279, 0.9669], ["O", 0.6479, 0.8793, 0.8138], ["O", 0.6966, 0.8495, 0.5729], ["Ti", 0.66, 0.1539, 0.5978], ["Ti", 0.3672, 0.8552, 0.9478], ["O", 0.4156, 0.7612, 0.9229], ["O", 0.2117, 0.428, 0.6507], ["Ba", 0.273, 0.1428, 0.6752], ["O", 0.3543, 0.1902, 0.5718], ["O", 0.2806, 0.0686, 0.7203], ["Ti", 0.9237, 0.8161, 0.7729], ["Ti", 0.8467, 0.5167, 0.5958], ["O", 0.3417, 0.1938, 0.8143], ["Ba", 0.1206, 0.6649, 0.668], ["O", 0.6635, 0.4912, 0.6129], ["O", 0.8093, 0.3337, 0.6115], ["O", 0.336, 0.9645, 0.9229], ["Ti", 0.662, 0.0092, 0.7349], ["Ti", 0.8509, 0.5057, 0.7815], ["Ti", 0.498, 0.8487, 0.834], ["Ba", 0.4056, 0.5634, 0.689], ["O", 0.8043, 0.17, 0.571], ["Ba", 0.4875, 0.7009, 0.7724], ["O", 0.5133, 0.9641, 0.7575], ["O", 0.0059, 0.978, 0.7924], ["O", 0.4932, 0.4837, 0.5724], ["O", 0.334, 0.7404, 0.815], ["O", 0.6633, 0.8293, 0.9673], ["O", 0.4378, 0.4697, 0.8375], ["Ba", 0.1365, 0.4844, 0.6051], ["Ti", 0.392, 0.5357, 0.8691], ["O", 0.5231, 0.3942, 0.6956], ["O", 0.878, 0.6304, 0.6774], ["O", 0.6627, 0.1375, 0.7109], ["O", 0.9841, 0.0255, 0.9664], ["Ba", 0.1263, 0.1515, 0.7447], ["O", 0.4688, 0.4798, 0.9655], ["O", 0.5145, 0.0002, 0.9674], ["O", 0.343, 0.6863, 0.9698], ["O", 0.3269, 0.6735, 0.5738], ["O", 0.0048, 0.7046, 0.7856], ["O", 0.8409, 0.6657, 0.9641], ["O", 0.9421, 0.4043, 0.7833], ["Ba", 0.6931, 0.9921, 0.6694], ["O", 0.1276, 0.306, 0.8174], ["O", 0.8377, 0.651, 0.5715], ["O", 0.9779, 0.5012, 0.5703], ["Ba", 0.4612, 0.2424, 0.9331], ["O", 0.8607, 0.795, 0.8973], ["Ti", 0.0563, 0.2863, 0.6689], ["Ba", 0.2072, 0.9253, 0.818], ["Ba", 0.7695, 0.0246, 0.9374], ["O", 0.6173, 0.7404, 0.6566], ["O", 0.9824, 0.8622, 0.7399], ["Ba", 0.2483, 0.9411, 0.5992], ["O", 0.0183, 0.7413, 0.8513], ["O", 0.1727, 0.9197, 0.6461], ["O", 0.0399, 0.67, 0.9064], ["O", 0.2997, 0.1469, 0.9678], ["O", 0.0391, 0.9818, 0.5712], ["O", 0.7323, 0.4556, 0.81], ["O", 0.3477, 0.4086, 0.7766], ["Ba", 0.0706, 0.904, 0.9361], ["Ba", 0.7492, 0.6623, 0.7153], ["O", 0.6618, 0.0269, 0.6192], ["Ba", 0.9367, 0.0882, 0.6008], ["Ba", 0.6357, 0.6576, 0.9296], ["O", 0.8443, 0.2042, 0.9683]]}, "structure_after_r2scan": {"lattice_angstrom": [[9.228, 5.328, 0.0], [-9.228, 5.328, 0.0], [0.0, 0.0, 50.796]], "sites_fractional": [["Si", 0.9937, 0.4969, 0.5387], ["Si", 0.1641, 0.8307, 0.5318], ["Si", 0.0107, 0.9972, 0.5404], ["Si", 0.1609, 0.3278, 0.541], ["Si", 0.3356, 0.6681, 0.5422], ["Si", 0.3348, 0.1726, 0.54], ["Si", 0.4975, 0.4983, 0.5402], ["Si", 0.6746, 0.8371, 0.5417], ["Si", 0.5035, 0.0012, 0.5408], ["Si", 0.6655, 0.3327, 0.537], ["Si", 0.8307, 0.6617, 0.5398], ["Si", 0.8299, 0.1673, 0.5395], ["C", 0.167, 0.6644, 0.5276], ["C", 0.3334, 0.0006, 0.5284], ["C", 0.1688, 0.167, 0.5271], ["C", 0.3305, 0.499, 0.5287], ["C", 0.5027, 0.8341, 0.5288], ["C", 0.4998, 0.3342, 0.5264], ["C", 0.6659, 0.6662, 0.5281], ["C", 0.8405, 0.0027, 0.5285], ["C", 0.6642, 0.1654, 0.5263], ["C", 0.8311, 0.4987, 0.5258], ["C", 0.9963, 0.8278, 0.526], ["C", 0.998, 0.3329, 0.5272], ["Si", 0.1669, 0.6655, 0.4894], ["Si", 0.334, 0.0008, 0.4896], ["Si", 0.167, 0.1675, 0.4903], ["Si", 0.3331, 0.5, 0.491], ["Si", 0.5012, 0.8332, 0.491], ["Si", 0.4995, 0.334, 0.4897], ["Si", 0.666, 0.6663, 0.4907], ["Si", 0.8352, 0.001, 0.4908], ["Si", 0.6665, 0.1659, 0.4897], ["Si", 0.8323, 0.4994, 0.4894], ["Si", 0.9981, 0.8321, 0.489], ["Si", 0.9993, 0.3326, 0.4902], ["C", 0.1667, 0.5, 0.4776], ["C", 0.3333, 0.8333, 0.4776], ["C", 0.1667, 1.0, 0.4776], ["C", 0.3333, 0.3333, 0.4776], ["C", 0.5, 0.6667, 0.4776], ["C", 0.5, 0.1667, 0.4776], ["C", 0.6667, 0.5, 0.4776], ["C", 0.8333, 0.8333, 0.4776], ["C", 0.6667, 1.0, 0.4776], ["C", 0.8333, 0.3333, 0.4776], ["C", 0.0, 0.6667, 0.4776], ["C", 0.0, 0.1667, 0.4776], ["Si", 0.1667, 0.5, 0.4404], ["Si", 0.3333, 0.8333, 0.4404], ["Si", 0.1667, 1.0, 0.4404], ["Si", 0.3333, 0.3333, 0.4404], ["Si", 0.5, 0.6667, 0.4404], ["Si", 0.5, 0.1667, 0.4404], ["Si", 0.6667, 0.5, 0.4404], ["Si", 0.8333, 0.8333, 0.4404], ["Si", 0.6667, 1.0, 0.4404], ["Si", 0.8333, 0.3333, 0.4404], ["Si", 0.0, 0.6667, 0.4404], ["Si", 0.0, 0.1667, 0.4404], ["C", 0.1667, 0.6667, 0.4279], ["C", 0.3333, 0.0, 0.4279], ["C", 0.1667, 0.1667, 0.4279], ["C", 0.3333, 0.5, 0.4279], ["C", 0.5, 0.8333, 0.4279], ["C", 0.5, 0.3333, 0.4279], ["C", 0.6667, 0.6667, 0.4279], ["C", 0.8333, 0.0, 0.4279], ["C", 0.6667, 0.1667, 0.4279], ["C", 0.8333, 0.5, 0.4279], ["C", 0.0, 0.8333, 0.4279], ["C", 0.0, 0.3333, 0.4279], ["Si", 0.1667, 0.6667, 0.3908], ["Si", 0.3333, 0.0, 0.3908], ["Si", 0.1667, 0.1667, 0.3908], ["Si", 0.3333, 0.5, 0.3908], ["Si", 0.5, 0.8333, 0.3908], ["Si", 0.5, 0.3333, 0.3908], ["Si", 0.6667, 0.6667, 0.3908], ["Si", 0.8333, 0.0, 0.3908], ["Si", 0.6667, 0.1667, 0.3908], ["Si", 0.8333, 0.5, 0.3908], ["Si", 0.0, 0.8333, 0.3908], ["Si", 0.0, 0.3333, 0.3908], ["C", 1.0, 0.5, 0.3785], ["C", 0.1667, 0.8333, 0.3785], ["C", 0.0, 0.0, 0.3785], ["C", 0.1667, 0.3333, 0.3785], ["C", 0.3333, 0.6667, 0.3785], ["C", 0.3333, 0.1667, 0.3785], ["C", 0.5, 0.5, 0.3785], ["C", 0.6667, 0.8333, 0.3785], ["C", 0.5, 1.0, 0.3785], ["C", 0.6667, 0.3333, 0.3785], ["C", 0.8333, 0.6667, 0.3785], ["C", 0.8333, 0.1667, 0.3785], ["Si", 1.0, 0.5, 0.3412], ["Si", 0.1667, 0.8333, 0.3412], ["Si", 0.0, 0.0, 0.3412], ["Si", 0.1667, 0.3333, 0.3412], ["Si", 0.3333, 0.6667, 0.3412], ["Si", 0.3333, 0.1667, 0.3412], ["Si", 0.5, 0.5, 0.3412], ["Si", 0.6667, 0.8333, 0.3412], ["Si", 0.5, 1.0, 0.3412], ["Si", 0.6667, 0.3333, 0.3412], ["Si", 0.8333, 0.6667, 0.3412], ["Si", 0.8333, 0.1667, 0.3412], ["C", 0.1667, 0.6667, 0.3288], ["C", 0.3333, 0.0, 0.3288], ["C", 0.1667, 0.1667, 0.3288], ["C", 0.3333, 0.5, 0.3288], ["C", 0.5, 0.8333, 0.3288], ["C", 0.5, 0.3333, 0.3288], ["C", 0.6667, 0.6667, 0.3288], ["C", 0.8333, 0.0, 0.3288], ["C", 0.6667, 0.1667, 0.3288], ["C", 0.8333, 0.5, 0.3288], ["C", 0.0, 0.8333, 0.3288], ["C", 0.0, 0.3333, 0.3288], ["H", 0.1667, 0.6667, 0.3077], ["H", 0.3333, 0.0, 0.3077], ["H", 0.1667, 0.1667, 0.3077], ["H", 0.3333, 0.5, 0.3077], ["H", 0.5, 0.8333, 0.3077], ["H", 0.5, 0.3333, 0.3077], ["H", 0.6667, 0.6667, 0.3077], ["H", 0.8333, 0.0, 0.3077], ["H", 0.6667, 0.1667, 0.3077], ["H", 0.8333, 0.5, 0.3077], ["H", 0.0, 0.8333, 0.3077], ["H", 0.0, 0.3333, 0.3077], ["Si", 0.0122, 0.5021, 1.0], ["Si", 0.172, 0.833, 0.0], ["Si", 0.9934, 0.0028, 0.9975], ["Si", 0.1654, 0.3319, 0.008], ["Si", 0.3347, 0.673, 0.0016], ["Si", 0.3286, 0.1628, 0.9992], ["Si", 0.4961, 0.4949, 0.9977], ["Si", 0.6659, 0.8306, 0.9995], ["Si", 0.5047, 0.0022, 0.0009], ["Si", 0.6628, 0.3319, 0.999], ["Si", 0.8364, 0.665, 0.9968], ["Si", 0.8336, 0.1718, 0.9999], ["C", 0.1684, 0.6687, 0.0139], ["C", 0.3359, 0.0009, 0.0123], ["C", 0.1634, 0.1639, 0.0124], ["C", 0.3335, 0.5017, 0.012], ["C", 0.503, 0.8351, 0.0132], ["C", 0.4961, 0.3314, 0.0118], ["C", 0.6665, 0.6622, 0.0107], ["C", 0.8306, 0.0013, 0.0119], ["C", 0.6673, 0.1692, 0.0126], ["C", 0.8372, 0.499, 0.0104], ["C", 0.0017, 0.836, 0.0099], ["C", 1.0, 0.3327, 0.0139], ["Si", 0.1665, 0.6675, 0.0501], ["Si", 0.3343, 0.0003, 0.0493], ["Si", 0.1656, 0.1651, 0.0501], ["Si", 0.3342, 0.5008, 0.0502], ["Si", 0.5009, 0.8343, 0.0498], ["Si", 0.4998, 0.3331, 0.0489], ["Si", 0.6671, 0.6652, 0.0484], ["Si", 0.8323, 0.9997, 0.049], ["Si", 0.6663, 0.1666, 0.0494], ["Si", 0.8341, 0.5003, 0.0484], ["Si", 0.9996, 0.8334, 0.0483], ["Si", 0.9989, 0.3328, 0.0507], ["C", 0.1667, 0.5, 0.0619], ["C", 0.3333, 0.8333, 0.0619], ["C", 0.1667, 1.0, 0.0619], ["C", 0.3333, 0.3333, 0.0619], ["C", 0.5, 0.6667, 0.0619], ["C", 0.5, 0.1667, 0.0619], ["C", 0.6667, 0.5, 0.0619], ["C", 0.8333, 0.8333, 0.0619], ["C", 0.6667, 1.0, 0.0619], ["C", 0.8333, 0.3333, 0.0619], ["C", 0.0, 0.6667, 0.0619], ["C", 0.0, 0.1667, 0.0619], ["Si", 0.1667, 0.5, 0.0991], ["Si", 0.3333, 0.8333, 0.0991], ["Si", 0.1667, 1.0, 0.0991], ["Si", 0.3333, 0.3333, 0.0991], ["Si", 0.5, 0.6667, 0.0991], ["Si", 0.5, 0.1667, 0.0991], ["Si", 0.6667, 0.5, 0.0991], ["Si", 0.8333, 0.8333, 0.0991], ["Si", 0.6667, 1.0, 0.0991], ["Si", 0.8333, 0.3333, 0.0991], ["Si", 0.0, 0.6667, 0.0991], ["Si", 0.0, 0.1667, 0.0991], ["C", 0.1667, 0.6667, 0.1116], ["C", 0.3333, 0.0, 0.1116], ["C", 0.1667, 0.1667, 0.1116], ["C", 0.3333, 0.5, 0.1116], ["C", 0.5, 0.8333, 0.1116], ["C", 0.5, 0.3333, 0.1116], ["C", 0.6667, 0.6667, 0.1116], ["C", 0.8333, 0.0, 0.1116], ["C", 0.6667, 0.1667, 0.1116], ["C", 0.8333, 0.5, 0.1116], ["C", 0.0, 0.8333, 0.1116], ["C", 0.0, 0.3333, 0.1116], ["Si", 0.1667, 0.6667, 0.1487], ["Si", 0.3333, 0.0, 0.1487], ["Si", 0.1667, 0.1667, 0.1487], ["Si", 0.3333, 0.5, 0.1487], ["Si", 0.5, 0.8333, 0.1487], ["Si", 0.5, 0.3333, 0.1487], ["Si", 0.6667, 0.6667, 0.1487], ["Si", 0.8333, 0.0, 0.1487], ["Si", 0.6667, 0.1667, 0.1487], ["Si", 0.8333, 0.5, 0.1487], ["Si", 0.0, 0.8333, 0.1487], ["Si", 0.0, 0.3333, 0.1487], ["C", 1.0, 0.5, 0.161], ["C", 0.1667, 0.8333, 0.161], ["C", 0.0, 0.0, 0.161], ["C", 0.1667, 0.3333, 0.161], ["C", 0.3333, 0.6667, 0.161], ["C", 0.3333, 0.1667, 0.161], ["C", 0.5, 0.5, 0.161], ["C", 0.6667, 0.8333, 0.161], ["C", 0.5, 1.0, 0.161], ["C", 0.6667, 0.3333, 0.161], ["C", 0.8333, 0.6667, 0.161], ["C", 0.8333, 0.1667, 0.161], ["Si", 1.0, 0.5, 0.1983], ["Si", 0.1667, 0.8333, 0.1983], ["Si", 0.0, 0.0, 0.1983], ["Si", 0.1667, 0.3333, 0.1983], ["Si", 0.3333, 0.6667, 0.1983], ["Si", 0.3333, 0.1667, 0.1983], ["Si", 0.5, 0.5, 0.1983], ["Si", 0.6667, 0.8333, 0.1983], ["Si", 0.5, 1.0, 0.1983], ["Si", 0.6667, 0.3333, 0.1983], ["Si", 0.8333, 0.6667, 0.1983], ["Si", 0.8333, 0.1667, 0.1983], ["C", 0.1667, 0.6667, 0.2107], ["C", 0.3333, 0.0, 0.2107], ["C", 0.1667, 0.1667, 0.2107], ["C", 0.3333, 0.5, 0.2107], ["C", 0.5, 0.8333, 0.2107], ["C", 0.5, 0.3333, 0.2107], ["C", 0.6667, 0.6667, 0.2107], ["C", 0.8333, 0.0, 0.2107], ["C", 0.6667, 0.1667, 0.2107], ["C", 0.8333, 0.5, 0.2107], ["C", 0.0, 0.8333, 0.2107], ["C", 0.0, 0.3333, 0.2107], ["H", 0.1667, 0.6667, 0.2318], ["H", 0.3333, 0.0, 0.2318], ["H", 0.1667, 0.1667, 0.2318], ["H", 0.3333, 0.5, 0.2318], ["H", 0.5, 0.8333, 0.2318], ["H", 0.5, 0.3333, 0.2318], ["H", 0.6667, 0.6667, 0.2318], ["H", 0.8333, 0.0, 0.2318], ["H", 0.6667, 0.1667, 0.2318], ["H", 0.8333, 0.5, 0.2318], ["H", 0.0, 0.8333, 0.2318], ["H", 0.0, 0.3333, 0.2318], ["Ti", 0.5254, 0.3388, 0.5916], ["O", 0.1381, 0.3071, 0.5724], ["Ba", 0.7138, 0.3718, 0.659], ["O", 0.7879, 0.4472, 0.8812], ["O", 0.2375, 0.5046, 0.875], ["Ba", 0.5447, 0.2287, 0.737], ["Ba", 0.5896, 0.266, 0.847], ["O", 0.4429, 0.4513, 0.9005], ["O", 0.6649, 0.3368, 0.5701], ["O", 0.1479, 0.2656, 0.7], ["Ba", 0.2472, 0.8095, 0.7404], ["Ba", 0.7538, 0.67, 0.8334], ["O", 0.5073, 0.9823, 0.8465], ["O", 0.0521, 0.4973, 0.9694], ["Ba", 0.8645, 0.4438, 0.9395], ["Ba", 0.543, 0.6908, 0.6072], ["O", 0.8606, 0.0765, 0.7501], ["O", 0.751, 0.6818, 0.7795], ["O", 0.9331, 0.3215, 0.6747], ["O", 0.9875, 0.6287, 0.6177], ["O", 0.8029, 0.4528, 0.7497], ["Ba", 0.8884, 0.1023, 0.7996], ["Ba", 0.3102, 0.7905, 0.8847], ["Ba", 0.902, 0.7873, 0.6441], ["O", 0.9966, 0.1012, 0.6521], ["O", 0.5081, 0.0195, 0.5727], ["Ba", 0.9707, 0.3563, 0.727], ["O", 0.1969, 0.8267, 0.9682], ["Ti", 0.3181, 0.3126, 0.8135], ["O", 0.2133, 0.6099, 0.7122], ["Ti", 0.9349, 0.6354, 0.8834], ["O", 0.5096, 0.1944, 0.6142], ["Ba", 0.0971, 0.4923, 0.8313], ["Ba", 0.2551, 0.4876, 0.9391], ["O", 0.5292, 0.7188, 0.865], ["O", 0.6249, 0.7971, 0.7232], ["O", 0.6478, 0.3266, 0.9673], ["O", 0.6676, 0.8522, 0.8158], ["O", 0.6956, 0.8476, 0.5731], ["Ti", 0.6633, 0.1547, 0.5976], ["Ti", 0.3678, 0.855, 0.9484], ["O", 0.4344, 0.7702, 0.9242], ["O", 0.2231, 0.4353, 0.6514], ["Ba", 0.2896, 0.1292, 0.6755], ["O", 0.3565, 0.1886, 0.572], ["O", 0.2966, 0.0492, 0.7213], ["Ti", 0.9427, 0.7912, 0.7745], ["Ti", 0.8491, 0.5177, 0.5954], ["O", 0.3559, 0.1668, 0.8187], ["Ba", 0.1302, 0.6514, 0.6676], ["O", 0.666, 0.4898, 0.613], ["O", 0.8131, 0.3342, 0.6115], ["O", 0.3363, 0.9605, 0.9223], ["Ti", 0.6732, 0.9758, 0.7367], ["Ti", 0.8733, 0.4813, 0.783], ["Ti", 0.5186, 0.8256, 0.836], ["Ba", 0.4232, 0.5573, 0.6895], ["O", 0.8066, 0.169, 0.5713], ["Ba", 0.5033, 0.6709, 0.7749], ["O", 0.5313, 0.9377, 0.7602], ["O", 0.0277, 0.953, 0.7941], ["O", 0.4939, 0.4821, 0.5726], ["O", 0.3522, 0.7149, 0.818], ["O", 0.6633, 0.8262, 0.9677], ["O", 0.4532, 0.449, 0.8393], ["Ba", 0.1345, 0.4755, 0.6043], ["Ti", 0.4081, 0.5185, 0.8707], ["O", 0.541, 0.3788, 0.6968], ["O", 0.8894, 0.6197, 0.678], ["O", 0.6713, 0.1029, 0.7128], ["O", 0.9819, 0.017, 0.9659], ["Ba", 0.1413, 0.1284, 0.745], ["O", 0.4692, 0.4805, 0.9659], ["O", 0.5137, 0.0004, 0.9678], ["O", 0.3434, 0.6885, 0.9699], ["O", 0.3262, 0.6711, 0.5741], ["O", 0.0275, 0.6809, 0.7861], ["O", 0.8436, 0.6614, 0.9645], ["O", 0.9645, 0.3798, 0.7844], ["Ba", 0.7136, 0.9947, 0.6688], ["O", 0.1393, 0.2745, 0.8223], ["O", 0.8388, 0.6518, 0.5716], ["O", 0.9802, 0.5016, 0.5703], ["Ba", 0.4591, 0.2397, 0.9334], ["O", 0.8617, 0.7476, 0.8943], ["Ti", 0.0743, 0.2795, 0.6684], ["Ba", 0.2268, 0.898, 0.8188], ["Ba", 0.7559, 0.0183, 0.9381], ["O", 0.6343, 0.7421, 0.6564], ["O", 0.9989, 0.8383, 0.7413], ["Ba", 0.2568, 0.9395, 0.5992], ["O", 0.0423, 0.7067, 0.8526], ["O", 0.1937, 0.9064, 0.6478], ["O", 0.061, 0.652, 0.9088], ["O", 0.2981, 0.1455, 0.968], ["O", 0.0429, 0.9781, 0.5709], ["O", 0.7621, 0.4349, 0.8124], ["O", 0.3534, 0.3761, 0.7799], ["Ba", 0.0648, 0.8895, 0.9356], ["Ba", 0.7626, 0.6366, 0.7174], ["O", 0.6654, 0.0311, 0.6201], ["Ba", 0.9321, 0.0753, 0.5998], ["Ba", 0.6475, 0.6533, 0.9317], ["O", 0.8436, 0.2019, 0.9684]]}, "definitions": "The barrier for holes is the channel's valence edge less the insulator's, and that for electrons is the insulator's conduction edge less the channel's. By our own rule, the glass's valence edge passes over one filled level for every 20 anions, which in oxides usually puts it 0.2 to 0.7 eV under the highest, and with nitrogen can put it further. Its conduction edge passes over up to as many empty levels that are spread over fewer than ten atoms.", "run_times": ["r²SCAN and HSE06 on the channel's crystal (8 atoms): 8 s on 16 vCPUs (Intel Xeon).", "melt, quench and vibrations of the glass with PET-MAD, 6 runs (92 atoms): 1,592 to 2,067 s each on 4 vCPUs (AMD EPYC).", "r²SCAN relaxation of the glass in the DFT code, 6 runs (92 atoms): 388 to 968 s each on 16 vCPUs (Intel Xeon).", "levels of the glass in the DFT code, once with HSE06 and twice with dielectric-dependent PBE0, 6 runs (92 atoms): 387 to 538 s each on 16 vCPUs (Intel Xeon).", "melt and quench of the insulator on the channel with PET-MAD, 10 runs (272 atoms): 1,308 to 2,145 s each on 16 vCPUs (AMD EPYC).", "r²SCAN relaxation of the stack in the DFT code, 10 runs (368 atoms): 304 to 616 s each on 16 vCPUs (Intel Xeon)."]}